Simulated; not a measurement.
{"series": "On bare rutile TiO₂(110), one Ti atom takes 4 of an anionic ligand", "what_changes": "the ligand", "about": "These values are gathered from the members' own records, and the series may have further members that aren't given here. A pair of members is compared in the methods that have both. The methods disagree on it if two put it in opposite orders, each by more than any stated margin, and it's otherwise too close to tell if one is within that margin. Signs are counted likewise. A percentage is null where the mean size is within the margin. Agreement between methods doesn't show that they're right.", "quantities": [{"quantity": "the energy to take up the last ligand from its acid, in eV", "methods_and_checks": ["A model of a step in thermal atomic layer etching. Materials and reagents are varied systematically, so this pair needn't be a known or workable etch. Each value is the energy of its equation's right side less the left, so a large positive one is a very unfavourable step. What isn't in square brackets is a gas. Each gas is the one written molecule, though some would condense or form dimers, as those of Al and Ga do strongly. Plane-wave PAW DFT, with no zero-point terms. Learned potentials proposed the structures, r²SCAN+rVV10 converged them, and any other method is a single point on those. RPBE has no dispersion term, so can put a state that dispersion binds, as it does a large adsorbed molecule, far too high. This sort missed our check against whether acetylacetone etches oxide powders continuously, a little or not at all, which tests only an order. Over 9 cases, the energy of an atom's whole removal from one flat face in r²SCAN+rVV10 put 7 of 20 like pairs (35%) in the measured order, where the mark was 75% and chance gives 50%. So these energies alone don't tell which oxides an acid etches. No other acid was tested. Split afterwards, 4 of 6 pairs of one valence were right, but only 3 of the other 14. The likely reason is that these energies lack the entropy of the gas that is used up, and so favour a metal that takes more ligands. With two or more ligands on the atom, one search alone can miss a far lower form. "], "members": [{"member": "CF₃COO", "note": "[Ti with 3 CF₃COO, 3 H] + CF₃COOH → [Ti with 4 CF₃COO, 4 H]. With 3 CF₃COO, the Ti atom has moved 2.2 Å from its site, and is already partly removed. With 4 CF₃COO, the Ti atom has moved 4.5 Å from its site, and is already partly removed. By a learned potential, the surface with 3 CF₃COO on its Ti atom and 3 H on its O atoms is metastable by about 1.3 eV. Its own record lists a doubt.", "HSE06-D3(BJ)": -0.9, "rev-vdW-DF2": -0.89, "RPBE": 0.52, "ωB97M-V": -1.13}, {"member": "CH₃COO", "note": "[Ti with 3 CH₃COO, 3 H] + CH₃COOH → [Ti with 4 CH₃COO, 4 H]. With 3 CH₃COO, the Ti atom has moved 2.2 Å from its site, and is already partly removed. With 4 CH₃COO, 1 of the surface's own O has changed site. That state's energy includes this, on which the methods can differ much. With 4 CH₃COO, the Ti atom has moved 5.0 Å from its site, and is already partly removed. By a learned potential, the surface with 4 CH₃COO on its Ti atom and 4 H on its O atoms is metastable by about 0.5 eV. Its own record lists a doubt.", "r²SCAN+rVV10": -1.15, "HSE06-D3(BJ)": -1.04, "rev-vdW-DF2": -0.95, "RPBE": 0.37, "ωB97M-V": -1.29}, {"member": "HCOO", "note": "[Ti with 3 HCOO, 3 H] + HCOOH → [Ti with 4 HCOO, 4 H]. With 3 HCOO, the Ti atom has moved 2.0 Å from its site, and is already partly removed. With 4 HCOO, 1 of the surface's own O has changed site. That state's energy includes this, on which the methods can differ much. With 4 HCOO, the Ti atom has moved 4.9 Å from its site, and is already partly removed. By a learned potential, the surface with 4 HCOO on its Ti atom and 4 H on its O atoms is metastable by about 1.0 eV. Its own record lists a doubt.", "r²SCAN+rVV10": -0.85, "HSE06-D3(BJ)": -0.68, "rev-vdW-DF2": -0.74, "RPBE": -0.09, "ωB97M-V": -0.98}, {"member": "OCH₃", "note": "[Ti with 3 OCH₃, 3 H] + CH₃OH → [Ti with 4 OCH₃, 4 H]. With 3 OCH₃, the Ti atom has moved 5.2 Å from its site, and is already partly removed. With 4 OCH₃, 1 of the surface's own O has changed site. That state's energy includes this, on which the methods can differ much. With 4 OCH₃, the Ti atom has moved 5.3 Å from its site, and is already partly removed. By a learned potential, the surface with 3 OCH₃ on its Ti atom and 3 H on its O atoms is metastable by about 0.6 eV. Its own record lists a doubt.", "r²SCAN+rVV10": -0.82, "HSE06-D3(BJ)": -0.75, "rev-vdW-DF2": -0.67, "RPBE": 0.23, "ωB97M-V": -0.81}, {"member": "OiPr", "note": "[Ti with 3 OiPr, 3 H] + iPrOH → [Ti with 4 OiPr, 4 H]. With 3 OiPr, the Ti atom has moved 5.2 Å from its site, and is already partly removed. With 4 OiPr, 1 of the surface's own O has changed site. That state's energy includes this, on which the methods can differ much. With 4 OiPr, the Ti atom has moved 5.4 Å from its site, and is already partly removed. OiPr is isopropoxide. By a learned potential, the surface with 4 OiPr on its Ti atom and 4 H on its O atoms is metastable by about 0.4 eV. Its own record lists a doubt.", "r²SCAN+rVV10": -0.4, "HSE06-D3(BJ)": -0.33, "rev-vdW-DF2": -0.18, "ωB97M-V": -0.45}, {"member": "SCH₃", "note": "[Ti with 3 SCH₃, 3 H] + CH₃SH → [Ti with 4 SCH₃, 4 H]. With 3 SCH₃, the Ti atom has moved 5.3 Å from its site, and is already partly removed. With 4 SCH₃, the Ti atom has moved 5.4 Å from its site, and is already partly removed. By a learned potential, the surface with 3 SCH₃ on its Ti atom and 3 H on its O atoms is metastable by about 1.4 eV. Its own record lists a doubt.", "r²SCAN+rVV10": -0.18, "HSE06-D3(BJ)": -0.21, "rev-vdW-DF2": -0.11, "RPBE": 0.7}, {"member": "acac", "note": "[Ti with 3 acac, 3 H] + Hacac → [Ti with 4 acac, 4 H]. With 3 acac, the Ti atom has moved 5.5 Å from its site, and is already partly removed. With 4 acac, the Ti atom has moved 6.0 Å from its site, and is already partly removed. acac is acetylacetonate. By a learned potential, the surface with 3 acac on its Ti atom and 3 H on its O atoms is metastable by about 1.1 eV. Its own record lists a doubt.", "r²SCAN+rVV10": -1.05, "HSE06-D3(BJ)": -0.98, "rev-vdW-DF2": -0.82, "RPBE": 0.9, "ωB97M-V": -1.09}, {"member": "hfac", "note": "[Ti with 3 hfac, 3 H] + Hhfac → [Ti with 4 hfac, 4 H]. With 3 hfac, the Ti atom has moved 2.3 Å from its site, and is already partly removed. With 4 hfac, the Ti atom has moved 5.9 Å from its site, and is already partly removed. hfac is hexafluoroacetylacetonate. By a learned potential, the surface with 3 hfac on its Ti atom and 3 H on its O atoms is metastable by about 1.4 eV. Its own record lists a doubt.", "r²SCAN+rVV10": -0.57, "HSE06-D3(BJ)": -0.22, "rev-vdW-DF2": -0.23, "ωB97M-V": -0.75}, {"member": "tfac", "note": "[Ti with 3 tfac, 3 H] + Htfac → [Ti with 4 tfac, 4 H]. With 3 tfac, the Ti atom has moved 6.2 Å from its site, and is already partly removed. With 4 tfac, the Ti atom has moved 6.2 Å from its site, and is already partly removed. tfac is trifluoroacetylacetonate. By a learned potential, the surface with 3 tfac on its Ti atom and 3 H on its O atoms is metastable by about 0.7 eV. Its own record lists a doubt.", "r²SCAN+rVV10": -1.33, "HSE06-D3(BJ)": -1.02, "rev-vdW-DF2": -0.85, "RPBE": 1.78, "ωB97M-V": -1.36}]}, {"quantity": "the energy for the atom to leave with its ligands, in eV", "methods_and_checks": ["A model of a step in thermal atomic layer etching. Materials and reagents are varied systematically, so this pair needn't be a known or workable etch. Each value is the energy of its equation's right side less the left, so a large positive one is a very unfavourable step. What isn't in square brackets is a gas. Each gas is the one written molecule, though some would condense or form dimers, as those of Al and Ga do strongly. Plane-wave PAW DFT, with no zero-point terms. Learned potentials proposed the structures, r²SCAN+rVV10 converged them, and any other method is a single point on those. RPBE has no dispersion term, so can put a state that dispersion binds, as it does a large adsorbed molecule, far too high. This sort missed our check against whether acetylacetone etches oxide powders continuously, a little or not at all, which tests only an order. Over 9 cases, the energy of an atom's whole removal from one flat face in r²SCAN+rVV10 put 7 of 20 like pairs (35%) in the measured order, where the mark was 75% and chance gives 50%. So these energies alone don't tell which oxides an acid etches. No other acid was tested. Split afterwards, 4 of 6 pairs of one valence were right, but only 3 of the other 14. The likely reason is that these energies lack the entropy of the gas that is used up, and so favour a metal that takes more ligands. With two or more ligands on the atom, one search alone can miss a far lower form. "], "members": [{"member": "CF₃COO", "note": "[Ti with 4 CF₃COO, 4 H] → [vacancy, 4 H] + Ti(CF₃COO)₄. With 4 CF₃COO, the Ti atom has moved 4.5 Å from its site, and is already partly removed. By a learned potential, the surface with 4 CF₃COO on its Ti atom and 4 H on its O atoms is metastable by about 0.3 eV. Its own record lists a doubt.", "r²SCAN+rVV10": 4.21, "HSE06-D3(BJ)": 4.31, "rev-vdW-DF2": 3.52, "RPBE": 0.15, "ωB97M-V": 4.33}, {"member": "CH₃COO", "note": "[Ti with 4 CH₃COO, 4 H] → [vacancy, 4 H] + Ti(CH₃COO)₄. With 4 CH₃COO, 1 of the surface's own O has changed site. That state's energy includes this, on which the methods can differ much. With 4 CH₃COO, the Ti atom has moved 5.0 Å from its site, and is already partly removed. By a learned potential, the surface with 4 CH₃COO on its Ti atom and 4 H on its O atoms is metastable by about 0.5 eV. Its own record lists a doubt.", "r²SCAN+rVV10": 3.59, "HSE06-D3(BJ)": 3.96, "rev-vdW-DF2": 3.11, "RPBE": -0.06, "ωB97M-V": 3.9}, {"member": "HCOO", "note": "[Ti with 4 HCOO, 4 H] → [vacancy, 4 H] + Ti(HCOO)₄. With 4 HCOO, 1 of the surface's own O has changed site. That state's energy includes this, on which the methods can differ much. With 4 HCOO, the Ti atom has moved 4.9 Å from its site, and is already partly removed. By a learned potential, the surface with 4 HCOO on its Ti atom and 4 H on its O atoms is metastable by about 1.0 eV. Its own record lists a doubt.", "r²SCAN+rVV10": 3.47, "HSE06-D3(BJ)": 3.76, "rev-vdW-DF2": 3.06, "RPBE": 0.73, "ωB97M-V": 3.74}, {"member": "OCH₃", "note": "[Ti with 4 OCH₃, 4 H] → [vacancy, 4 H] + Ti(OCH₃)₄. With 4 OCH₃, 1 of the surface's own O has changed site. That state's energy includes this, on which the methods can differ much. With 4 OCH₃, the Ti atom has moved 5.3 Å from its site, and is already partly removed. By a learned potential, the surface with 4 OCH₃ on its Ti atom and 4 H on its O atoms is metastable by about 0.4 eV. Its own record lists a doubt.", "r²SCAN+rVV10": 3.3, "HSE06-D3(BJ)": 3.33, "rev-vdW-DF2": 2.74, "RPBE": 0.09, "ωB97M-V": 3.34}, {"member": "OiPr", "note": "[Ti with 4 OiPr, 4 H] → [vacancy, 4 H] + Ti(OiPr)₄. With 4 OiPr, 1 of the surface's own O has changed site. That state's energy includes this, on which the methods can differ much. With 4 OiPr, the Ti atom has moved 5.4 Å from its site, and is already partly removed. By a learned potential, the surface with 4 OiPr on its Ti atom and 4 H on its O atoms is metastable by about 0.4 eV. Its own record lists a doubt.", "r²SCAN+rVV10": 3.01, "HSE06-D3(BJ)": 3.2, "rev-vdW-DF2": 2.39, "ωB97M-V": 3.2}, {"member": "SCH₃", "note": "[Ti with 4 SCH₃, 4 H] → [vacancy, 4 H] + Ti(SCH₃)₄. With 4 SCH₃, the Ti atom has moved 5.4 Å from its site, and is already partly removed. By a learned potential, the surface with 4 SCH₃ on its Ti atom and 4 H on its O atoms is metastable by about 0.6 eV. Its own record lists a doubt.", "r²SCAN+rVV10": 3.07, "HSE06-D3(BJ)": 3.6, "rev-vdW-DF2": 2.73, "RPBE": 0.1}, {"member": "acac", "note": "[Ti with 4 acac, 4 H] → [vacancy, 4 H] + Ti(acac)₄. With 4 acac, the Ti atom has moved 6.0 Å from its site, and is already partly removed. Its own record lists a doubt.", "r²SCAN+rVV10": 3.73, "HSE06-D3(BJ)": 4.29, "rev-vdW-DF2": 3.11, "RPBE": -1.32, "ωB97M-V": 4.17}, {"member": "hfac", "note": "[Ti with 4 hfac, 4 H] → [vacancy, 4 H] + Ti(hfac)₄. With 4 hfac, the Ti atom has moved 5.9 Å from its site, and is already partly removed. Its own record lists a doubt.", "r²SCAN+rVV10": 2.57, "HSE06-D3(BJ)": 2.16, "rev-vdW-DF2": 1.52, "RPBE": -3.39, "ωB97M-V": 2.86}, {"member": "tfac", "note": "[Ti with 4 tfac, 4 H] → [vacancy, 4 H] + Ti(tfac)₄. With 4 tfac, the Ti atom has moved 6.2 Å from its site, and is already partly removed. Its own record lists a doubt.", "r²SCAN+rVV10": 3.73, "HSE06-D3(BJ)": 3.83, "rev-vdW-DF2": 2.87, "RPBE": -2.2, "ωB97M-V": 4.01}]}, {"quantity": "the energy of the whole removal from this site, in eV", "methods_and_checks": ["A model of a step in thermal atomic layer etching. Materials and reagents are varied systematically, so this pair needn't be a known or workable etch. Each value is the energy of its equation's right side less the left, so a large positive one is a very unfavourable step. What isn't in square brackets is a gas. Each gas is the one written molecule, though some would condense or form dimers, as those of Al and Ga do strongly. Plane-wave PAW DFT, with no zero-point terms. Learned potentials proposed the structures, r²SCAN+rVV10 converged them, and any other method is a single point on those. RPBE has no dispersion term, so can put a state that dispersion binds, as it does a large adsorbed molecule, far too high. This sort missed our check against whether acetylacetone etches oxide powders continuously, a little or not at all, which tests only an order. Over 9 cases, the energy of an atom's whole removal from one flat face in r²SCAN+rVV10 put 7 of 20 like pairs (35%) in the measured order, where the mark was 75% and chance gives 50%. So these energies alone don't tell which oxides an acid etches. No other acid was tested. Split afterwards, 4 of 6 pairs of one valence were right, but only 3 of the other 14. The likely reason is that these energies lack the entropy of the gas that is used up, and so favour a metal that takes more ligands. With two or more ligands on the atom, one search alone can miss a far lower form. "], "members": [{"member": "CF₃COO", "note": "[surface] + 4 CF₃COOH → [vacancy, 4 H] + Ti(CF₃COO)₄. Its own record lists a doubt.", "r²SCAN+rVV10": -1.12, "HSE06-D3(BJ)": -0.37, "rev-vdW-DF2": -0.73, "RPBE": 0.22, "ωB97M-V": -0.88}, {"member": "CH₃COO", "note": "[surface] + 4 CH₃COOH → [vacancy, 4 H] + Ti(CH₃COO)₄. Its own record lists a doubt.", "r²SCAN+rVV10": -1.55, "HSE06-D3(BJ)": -0.81, "rev-vdW-DF2": -1.14, "RPBE": -0.13, "ωB97M-V": -1.32}, {"member": "HCOO", "note": "[surface] + 4 HCOOH → [vacancy, 4 H] + Ti(HCOO)₄. Its own record lists a doubt.", "r²SCAN+rVV10": -1.14, "HSE06-D3(BJ)": -0.37, "rev-vdW-DF2": -0.7, "RPBE": 0.22, "ωB97M-V": -0.91}, {"member": "OCH₃", "note": "[surface] + 4 CH₃OH → [vacancy, 4 H] + Ti(OCH₃)₄. Its own record lists a doubt.", "r²SCAN+rVV10": -0.98, "HSE06-D3(BJ)": -0.62, "rev-vdW-DF2": -0.92, "RPBE": -0.52, "ωB97M-V": -0.91}, {"member": "OiPr", "note": "[surface] + 4 iPrOH → [vacancy, 4 H] + Ti(OiPr)₄. Its own record lists a doubt.", "r²SCAN+rVV10": -1.12, "HSE06-D3(BJ)": -0.81, "rev-vdW-DF2": -1.03, "RPBE": -0.26, "ωB97M-V": -1.1}, {"member": "SCH₃", "note": "[surface] + 4 CH₃SH → [vacancy, 4 H] + Ti(SCH₃)₄. Its own record lists a doubt.", "r²SCAN+rVV10": 0.55, "HSE06-D3(BJ)": 0.71, "rev-vdW-DF2": 0.64, "RPBE": 1.16, "ωB97M-V": 0.85}, {"member": "acac", "note": "[surface] + 4 Hacac → [vacancy, 4 H] + Ti(acac)₄. Its own record lists a doubt.", "r²SCAN+rVV10": -1.18, "HSE06-D3(BJ)": -0.45, "rev-vdW-DF2": -0.74, "RPBE": 0.89, "ωB97M-V": -1.15}, {"member": "hfac", "note": "[surface] + 4 Hhfac → [vacancy, 4 H] + Ti(hfac)₄. Its own record lists a doubt.", "r²SCAN+rVV10": -1.92, "HSE06-D3(BJ)": -1.09, "rev-vdW-DF2": -1.43, "RPBE": 0.32, "ωB97M-V": -1.77}, {"member": "tfac", "note": "[surface] + 4 Htfac → [vacancy, 4 H] + Ti(tfac)₄. Its own record lists a doubt.", "r²SCAN+rVV10": -1.51, "HSE06-D3(BJ)": -0.8, "rev-vdW-DF2": -1.05, "RPBE": 0.59, "ωB97M-V": -1.53}], "agreement": {"margin": 0.03, "all methods but RPBE": {"on_each_member's_sign": {"agree": 9, "disagree": 0}, "on_each_pair's_order": {"agree": 25, "disagree": 5, "too_close_to_tell": 6}}, "all methods": {"on_each_member's_sign": {"agree": 4, "disagree": 5}, "on_each_pair's_order": {"agree": 14, "disagree": 19, "too_close_to_tell": 3}}, "HSE06-D3(BJ) against r²SCAN+rVV10": {"on_each_member's_sign": {"agree": 9, "disagree": 0}, "on_each_pair's_order": {"agree": 26, "disagree": 4, "too_close_to_tell": 6}, "mean_difference": 0.596, "mean_absolute_difference_as_percent_of_the_mean_size": 48.4, "mean_absolute_difference_in_changes_between_members_as_percent_of_their_mean_size": 39.2}, "rev-vdW-DF2 against r²SCAN+rVV10": {"on_each_member's_sign": {"agree": 9, "disagree": 0}, "on_each_pair's_order": {"agree": 27, "disagree": 4, "too_close_to_tell": 5}, "mean_difference": 0.319, "mean_absolute_difference_as_percent_of_the_mean_size": 25.9, "mean_absolute_difference_in_changes_between_members_as_percent_of_their_mean_size": 28.8}, "ωB97M-V against r²SCAN+rVV10": {"on_each_member's_sign": {"agree": 9, "disagree": 0}, "on_each_pair's_order": {"agree": 30, "disagree": 1, "too_close_to_tell": 5}, "mean_difference": 0.139, "mean_absolute_difference_as_percent_of_the_mean_size": 11.7, "mean_absolute_difference_in_changes_between_members_as_percent_of_their_mean_size": 20.1}, "RPBE against r²SCAN+rVV10": {"on_each_member's_sign": {"agree": 4, "disagree": 5}, "on_each_pair's_order": {"agree": 15, "disagree": 18, "too_close_to_tell": 3}, "mean_difference": 1.38, "mean_absolute_difference_as_percent_of_the_mean_size": 112.6, "mean_absolute_difference_in_changes_between_members_as_percent_of_their_mean_size": 113.4}}}, {"quantity": "the energy of the whole removal from the bulk crystal, in eV", "methods_and_checks": ["A model of a step in thermal atomic layer etching. Materials and reagents are varied systematically, so this pair needn't be a known or workable etch. Each value is the energy of its equation's right side less the left, so a large positive one is a very unfavourable step. What isn't in square brackets is a gas. Each gas is the one written molecule, though some would condense or form dimers, as those of Al and Ga do strongly. Plane-wave PAW DFT, with no zero-point terms. Learned potentials proposed the structures, r²SCAN+rVV10 converged them, and any other method is a single point on those. RPBE has no dispersion term, so can put a state that dispersion binds, as it does a large adsorbed molecule, far too high. This sort missed our check against whether acetylacetone etches oxide powders continuously, a little or not at all, which tests only an order. Over 9 cases, the energy of an atom's whole removal from one flat face in r²SCAN+rVV10 put 7 of 20 like pairs (35%) in the measured order, where the mark was 75% and chance gives 50%. So these energies alone don't tell which oxides an acid etches. No other acid was tested. Split afterwards, 4 of 6 pairs of one valence were right, but only 3 of the other 14. The likely reason is that these energies lack the entropy of the gas that is used up, and so favour a metal that takes more ligands. With two or more ligands on the atom, one search alone can miss a far lower form. "], "members": [{"member": "CF₃COO", "note": "[Ti's share of the crystal] + 4 CF₃COOH → Ti(CF₃COO)₄ + 2 H₂O. Its own record lists a doubt.", "r²SCAN+rVV10": 0.76, "HSE06-D3(BJ)": 1.34, "rev-vdW-DF2": 0.78, "RPBE": 0.65, "ωB97M-V": 1.02}, {"member": "CH₃COO", "note": "[Ti's share of the crystal] + 4 CH₃COOH → Ti(CH₃COO)₄ + 2 H₂O. Its own record lists a doubt.", "r²SCAN+rVV10": 0.33, "HSE06-D3(BJ)": 0.9, "rev-vdW-DF2": 0.37, "RPBE": 0.29, "ωB97M-V": 0.58}, {"member": "HCOO", "note": "[Ti's share of the crystal] + 4 HCOOH → Ti(HCOO)₄ + 2 H₂O. Its own record lists a doubt.", "r²SCAN+rVV10": 0.74, "HSE06-D3(BJ)": 1.34, "rev-vdW-DF2": 0.8, "RPBE": 0.65, "ωB97M-V": 0.99}, {"member": "OCH₃", "note": "[Ti's share of the crystal] + 4 CH₃OH → Ti(OCH₃)₄ + 2 H₂O. Its own record lists a doubt.", "r²SCAN+rVV10": 0.9, "HSE06-D3(BJ)": 1.09, "rev-vdW-DF2": 0.58, "RPBE": -0.09, "ωB97M-V": 1.0}, {"member": "OiPr", "note": "[Ti's share of the crystal] + 4 iPrOH → Ti(OiPr)₄ + 2 H₂O. Its own record lists a doubt.", "r²SCAN+rVV10": 0.76, "HSE06-D3(BJ)": 0.9, "rev-vdW-DF2": 0.48, "RPBE": 0.17, "ωB97M-V": 0.8}, {"member": "SCH₃", "note": "[Ti's share of the crystal] + 4 CH₃SH → Ti(SCH₃)₄ + 2 H₂O. Its own record lists a doubt.", "r²SCAN+rVV10": 2.43, "HSE06-D3(BJ)": 2.42, "rev-vdW-DF2": 2.15, "RPBE": 1.58, "ωB97M-V": 2.75}, {"member": "acac", "note": "[Ti's share of the crystal] + 4 Hacac → Ti(acac)₄ + 2 H₂O. Its own record lists a doubt.", "r²SCAN+rVV10": 0.7, "HSE06-D3(BJ)": 1.26, "rev-vdW-DF2": 0.77, "RPBE": 1.31, "ωB97M-V": 0.75}, {"member": "hfac", "note": "[Ti's share of the crystal] + 4 Hhfac → Ti(hfac)₄ + 2 H₂O. Its own record lists a doubt.", "r²SCAN+rVV10": -0.04, "HSE06-D3(BJ)": 0.62, "rev-vdW-DF2": 0.08, "RPBE": 0.75, "ωB97M-V": 0.13}, {"member": "tfac", "note": "[Ti's share of the crystal] + 4 Htfac → Ti(tfac)₄ + 2 H₂O. Its own record lists a doubt.", "r²SCAN+rVV10": 0.37, "HSE06-D3(BJ)": 0.91, "rev-vdW-DF2": 0.46, "RPBE": 1.01, "ωB97M-V": 0.37}], "agreement": {"margin": 0.03, "all methods but RPBE": {"on_each_member's_sign": {"agree": 8, "disagree": 1}, "on_each_pair's_order": {"agree": 24, "disagree": 5, "too_close_to_tell": 7}}, "all methods": {"on_each_member's_sign": {"agree": 7, "disagree": 2}, "on_each_pair's_order": {"agree": 14, "disagree": 19, "too_close_to_tell": 3}}, "HSE06-D3(BJ) against r²SCAN+rVV10": {"on_each_member's_sign": {"agree": 8, "disagree": 1}, "on_each_pair's_order": {"agree": 26, "disagree": 4, "too_close_to_tell": 6}, "mean_difference": 0.426, "mean_absolute_difference_as_percent_of_the_mean_size": 54.8, "mean_absolute_difference_in_changes_between_members_as_percent_of_their_mean_size": 39.2}, "rev-vdW-DF2 against r²SCAN+rVV10": {"on_each_member's_sign": {"agree": 8, "disagree": 1}, "on_each_pair's_order": {"agree": 26, "disagree": 4, "too_close_to_tell": 6}, "mean_difference": -0.0533, "mean_absolute_difference_as_percent_of_the_mean_size": 18.2, "mean_absolute_difference_in_changes_between_members_as_percent_of_their_mean_size": 29.0}, "ωB97M-V against r²SCAN+rVV10": {"on_each_member's_sign": {"agree": 8, "disagree": 1}, "on_each_pair's_order": {"agree": 30, "disagree": 1, "too_close_to_tell": 5}, "mean_difference": 0.16, "mean_absolute_difference_as_percent_of_the_mean_size": 20.5, "mean_absolute_difference_in_changes_between_members_as_percent_of_their_mean_size": 20.0}, "RPBE against r²SCAN+rVV10": {"on_each_member's_sign": {"agree": 7, "disagree": 2}, "on_each_pair's_order": {"agree": 15, "disagree": 18, "too_close_to_tell": 3}, "mean_difference": -0.07, "mean_absolute_difference_as_percent_of_the_mean_size": 67.0, "mean_absolute_difference_in_changes_between_members_as_percent_of_their_mean_size": 113.1}}}]}